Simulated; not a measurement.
{"formula": "Li2Pd3B", "space_group": "P4_332", "property": "sound speeds, the Debye temperature, and rough estimates of the thermal conductivity", "method": {"name": "Christoffel's equation for sound, starting from the crystal as relaxed in optB86b-vdW", "program": "VASP 6.6.1", "run_in": "optB86b-vdW", "by_quantity": ["Debye temperature, longitudinal speed of sound, transverse speed of sound: optB86b-vdW, from the elastic constants"], "in_general": "The elastic constants, from strained cells in the ground state's own method, give the speeds and the Debye temperature. Cahill's model gives the conductivity of a glass, and Slack's formula a rough one for the crystal, with no scattering calculated and the anharmonicity guessed from Poisson's ratio. In our test on 51 measured crystals, with r²SCAN's elastic constants, Slack's was typically off by a factor of 2.6, either way. The ground state's own program gives the stresses. Our own scripts fit the elastic constants to them, and apply the published formulas."}, "caution": "Some of these results are doubtful; see the notes after them.", "structure": {"cell": {"a": 6.778}, "sites": [["Li", "8c", 0.4454, 0.4454, 0.4454], ["Pd", "12d", 0.125, 0.6944, 0.5556], ["B", "4a", 0.125, 0.125, 0.125]], "relaxed_in": "optB86b-vdW", "starting_structure": "a measured one from the Crystallography Open Database"}, "values": {"longitudinal_sound_speed_of_a_polycrystal_in_km/s": 4.77, "shear_sound_speed_of_a_polycrystal_in_km/s": 2.08, "Debye_mean_of_the_sound_speeds_in_km/s": 2.32, "highest_sound_speed_in_any_direction_in_km/s": 5.09, "lowest_sound_speed_in_any_direction_in_km/s": 1.51, "acoustic_impedance_of_a_polycrystal_in_MRayl": 35.0, "Debye_temperature_from_the_elastic_constants_in_K": 294, "least_lattice_thermal_conductivity_at_300_K_by_Cahill's_model_in_W/(m_K)": 0.82, "lattice_thermal_conductivity_at_300_K_by_Slack's_formula_in_W/(m_K)": null}, "notes_on_the_results": {"notes": ["Sound, from the elastic constants by VASP's optB86b-vdW: in a polycrystal 4.77 km/s lengthwise and 2.08 in shear, from a bulk modulus of 124 GPa, a shear modulus of 31.9 GPa and a density of 7.34 g/cm³. Its acoustic impedance is 35.0 MRayl.", "The three waves' speeds in km/s are 4.47, 2.59 and 2.59 along a. Over all directions they range from 1.51 to 5.09.", "Debye temperature: 294 K, from a mean speed of 2.32 km/s, which is over the single crystal's directions and weights the slowest waves most.", "Cahill's model gives 0.82 W/(m K) at 300 K for the conductivity that its lattice would have as a glass, which is roughly the least that it could have.", "In optB86b-vdW it is a metal, whose electrons carry and scatter heat, so Slack's estimate is left out.", "A strain moves atoms by up to 0.11 Å, so a constant may depend on the strain's size."]}, "run_times": {"this_calculation": ["The learned potential PET-OMat, finite-difference Hessian to precondition DFT's relaxation, 3 runs (24 atoms): 8 to 10 s each on 4 vCPUs, summing to 28 s.", "VASP, optB86b-vdW relaxation in a fixed cell for the elastic constants, 3 runs (24 atoms, 9×9×9 k-mesh): from 8.7 min (2 steps) to 1.7 h (13 steps) on 32 vCPUs, summing to 2.8 h.", "VASP, optB86b-vdW single point for the elastic constants (24 atoms, 9×9×9 k-mesh): 3.1 min on 32 vCPUs (Intel Xeon).", "Together these used 92 vCPU-hours."]}}